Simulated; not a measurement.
{"formula": "NaMnIBr2", "space_group": "P2_1/m", "property": "effective masses", "method": {"name": "r²SCAN+U+rVV10 without spin–orbit coupling or phonons, as the bare bands' conductivity masses, averaged over each edge's carriers at 300 K", "program": "The DFT code and BoltzTraP2 26.3.1", "known_error": "We have no test on magnets, whose masses depend strongly on the functional and the U."}, "notes": ["A carrier's mass is the harmonic mean over directions.", "The distance to the next band is the least at one k-point, among the states within 0.1 eV of the edge.", "Spin–orbit coupling on its heavy atoms can change the masses markedly.", "The moments are held in their order, which a real crystal may have lost at 300 K. Another order, even of nearly the same energy, can halve or double a heavy mass.", "Values are capped at 50 mₑ. A heavier mass is only rough, and the interpolation's noise can make it far too light.", "These masses can depend strongly on the U, and with the same U two codes differed by a quarter in one of our tests. Real carriers in such a crystal may hop as small polarons, which are left out.", "The remaining notes are on the crystal's structure and ground state.", "In our tests on five chlorides and bromides, the gap in r²SCAN with a U was up to 1.5 eV too narrow.", "r²SCAN+U+rVV10 can choose the wrong magnetic order, or give one to a crystal that really has none."], "caution": "The crystal's structure or ground state is in some doubt; see the notes after the results.", "structure": {"cell": {"a": 7.374, "b": 4.138, "c": 10.348, "beta": 106.2}, "sites": [["Na", "2e", 0.2036, 0.25, 0.469], ["Mn", "2e", 0.359, 0.25, 0.8444], ["I", "2e", 0.4754, 0.75, 0.6771], ["Br", "2e", 0.0148, 0.25, 0.686], ["Br", "2e", 0.7153, 0.25, 0.0071]], "relaxed_in": "r²SCAN+U+rVV10 (U = 1.7 eV on Mn)", "starting_structure": "a calculated one from the Alexandria database"}, "values": {"electron_mass_mₑ": 1.8, "electron_masses_by_direction_mₑ": {"along b": 0.61, "along [101]": "over 50", "at 21° from [10−1]": "over 50"}, "electron_density_of_states_mass_mₑ": 4.1, "effective_density_of_conduction_states_at_300_K_per_cm3": 2.1e+20, "distance_to_the_next_conduction_band_of_its_spin_eV": 0.22, "hole_mass_mₑ": 1.1, "hole_masses_by_direction_mₑ": {"along b": 0.37, "at 9° from [10−1]": "over 50", "at 21° from the normal to the bc plane": "over 50"}, "hole_density_of_states_mass_mₑ": 3.3, "effective_density_of_valence_states_at_300_K_per_cm3": 1.5e+20, "distance_to_the_next_valence_band_of_its_spin_eV": 0.08}, "ground_state": {"method": "r²SCAN+U+rVV10", "program": "dft", "energy_above_hull_meV_per_atom": 46, "magnetic_order": "antiferromagnetic"}, "notes_on_the_results": {"notes": ["Electrons: 0.61 mₑ along b, 520 along [101] and 5300 at 21° from [10−1], with a harmonic mean of 1.82. Their density-of-states mass, with all bands and valleys, is 4.15 mₑ. At the edge's own wavevector, the next band of its spin lies 0.24 eV higher. Among the states within 0.1 eV of the edge, that vertical distance falls to about 0.22 eV.", "Holes: 0.37 mₑ along b, 130 at 9° from [10−1] and 500 at 21° from the normal to the bc plane, with a harmonic mean of 1.10. Their density-of-states mass, with all bands and valleys, is 3.29 mₑ. At the edge's own wavevector, the next band of its spin lies 0.18 eV lower. Among the states within 0.1 eV of the edge, that vertical distance falls to about 0.08 eV.", "The magnetic cell is twice as large as the crystal's primitive cell. That folds the bands, so the next band can be the same one, brought from another wavevector.", "The remaining notes are on the crystal's structure and ground state.", "The crystal's relaxation moved far from the starting structure."]}, "run_times": {"this_property": ["r²SCAN+U+rVV10 single point with band energies, 5 runs (20 atoms, 90 k-points, spin-polarised): from 54 s (bands at 55 k-points) to 4.1 min (bands at 320 k-points) on 16 vCPUs (Intel Xeon), summing to 11 min.", "BoltzTraP2, band interpolation and Boltzmann transport (20 atoms, 14 bands, 500 irreducible k-points): 8 s on 4 vCPUs (AMD EPYC).", "Together these used 2.9 vCPU-hours."]}}